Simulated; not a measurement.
{"formula": "MnNi4Ga", "space_group": "C2/m", "property": "magnetic moments under pressure", "method": {"name": "r²SCAN, from cells of slightly less and more volume with the shape and atoms relaxed, at 0 K", "program": "dft", "known_error": "In our tests of r²SCAN on three strongly magnetic metals, the net moment's fall with pressure was within 12% of the measured one in two of them, but three times too small in YFe₂, and in 29 crystals whose d ln m/d ln V was 1 or more, another meta-GGA found no magnetic order in half, and typically differed by a factor of two in the rest."}, "notes": ["The remaining notes are on the crystal's structure and ground state.", "r²SCAN can give a metal moments that are too large, or that the real one lacks, and can choose the wrong order."], "structure": {"cell": {"a": 8.069, "b": 3.451, "c": 5.166, "beta": 108.55}, "sites": [["Mn", "2a", 0, 0, 0], ["Ni", "4i", 0.3321, 0, 0.1656], ["Ni", "4i", 0.3344, 0, 0.6651], ["Ga", "2c", 0, 0, 0.5]], "relaxed_in": "r²SCAN", "starting_structure": "a calculated one from the Alexandria database"}, "values": {"log_moment_slope_with_log_volume": 0.89, "hydrostatic_bulk_modulus_GPa": 182}, "ground_state": {"method": "r²SCAN", "program": "dft", "energy_above_hull_meV_per_atom": 71, "magnetic_order": "antiferromagnetic"}, "notes_on_the_results": {"notes": ["With 2% less and more volume (steps of 0.02 in ln V), and the shape and atoms relaxed, in the same magnetic order, the pressure changes by +3.81 and −3.46 GPa, which is a bulk modulus of 182 GPa. Each 1% of volume changes a by 0.36%, b by 0.28% and c by 0.37%, and the angles too.", "The integral of the spin density's size, which is 0.87 μB per atom, changes by −1.77% when squeezed and by +1.80% when stretched, so d ln m/d ln V is 0.89."]}, "run_times": {"this_property": ["r²SCAN relaxation in a fixed cell, 9 runs (12 atoms, 600 k-points, spin-polarised): from 22 s (1 step) to 56 s (3 steps) on 16 vCPUs, summing to 5.2 min."]}}